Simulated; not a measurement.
{"step": "MoCp2Cl2* + Zn(C2H5)2* → MoCp2Cl* + Zn(C2H5)2Cl*", "abbreviations": {"Cp": "cyclopentadienyl, C5H5"}, "face": "Mo(110)", "about": "Part of a network of reactions for the thermal atomic layer deposition of Mo on itself. The slab was cut from the crystal at rev-vdW-DF2's lattice (a = 3.149 Å), and is 6.7 Å thick, with its lowest 50% of atoms held. In rev-vdW-DF2's tests of this slab with Cl, CO and an adatom, a finer k-mesh than the energies' moved an energy of adsorption by up to 0.03 eV (1.5%), a wider cell (where the site was the same) by 0.02 eV (0.8%), and more held layers by 0.02 eV (0.9%), where the percentages are of those energies' mean size. ", "method": "Plane-wave PAW DFT in our DFT code. rev-vdW-DF2 made the structures and vibrations, from starts that learned potentials proposed, and r²SCAN+rVV10, optB88-vdW and RPBE are single points on those structures. optB88-vdW is close kin to rev-vdW-DF2, so their agreement shows little, and RPBE has no dispersion, so it binds large fragments too weakly. A star marks what is adsorbed. Each fragment is alone in its cell on a clean face, where a film that grows is crowded and rough. Energies are electronic, with no zero-point energy unless they say so. The slab is Mo100, with its lowest 50 atoms held, in a cell of 1.75 nm² by 27.5 Å, with a dipole correction. Its k-mesh is 2×2 shifted for structures and 3×3 for energies, which are extrapolated from a Gaussian smearing of 0.2 eV. Each energy had a search for lower electronic states. rev-vdW-DF2's also tested for a magnet, and the other methods have spin only where it found one. Reactants and products are each at their lowest found, and apart, from runs that aren't among those timed here. For a metal complex that any cycle doses, a whole silane, H2, O2, O3 and N2O, that is only among the forms in which it lands from the gas.", "search": "The learned potential PET-MAD began 36 scans and 80 guesses with the bonds half made, and refined the lowest.", "known_errors": ["Against 9 binding energies of H, O and small molecules on Ru, Rh and Ir, derived from measurements, the mean absolute error was 0.33 eV (29% of the mean size) in rev-vdW-DF2, 0.49 (43%) in r²SCAN+rVV10, 0.33 (29%) in optB88-vdW and 0.29 (25%) in RPBE. In rev-vdW-DF2, all of them were too strong. RPBE's error is mostly that of NH₃ and two alkanes, which it binds too weakly or not at all. In rev-vdW-DF2, 7 differences between them of over 0.2 eV (0.61 on average) were 25% off, and 100% had the right sign. So rev-vdW-DF2 missed our pass mark (0.2 eV and 25%, with differences under 50% off and 85% right in sign). Trends between faces are barely tested. No measured case had a halogen, a precursor or a large ligand, or was on Mo or a compound.", "In all 26 whole reactions that were checked against tabulated enthalpies (of metal halides, carbonyls and RuO₄), all four methods put the way from the gaseous precursor to the film too far uphill, by a mean 1.6 to 1.9 eV a molecule (47% to 57% of the mean size). Their spread doesn't show this error, and how it's shared among the steps is unknown.", "A random 162 steps were searched again on PET-MAD alone, about three times as hard and from another seed. In rev-vdW-DF2 its top was over 0.1 eV lower (about 14% of a typical barrier) in 24, and that much higher in 11. Only 10 of the lower ones were converged saddles that lead to the products, and those were at most 0.5 eV lower.", "As a test of the program alone, VASP made r²SCAN+rVV10 single points on the same structures for 1099 steps of smaller fragments without spin. Its barriers differed from our DFT code's by a mean 0.004 eV (0.6% of their mean size), and by at most 0.03."], "outcome": "Its barrier is unknown, which doesn't show that the step is slow. The search with the potential found no path from these reactants to these products.", "notes": ["Zn(C2H5)2Cl* has no energy, as it relaxed to Zn(C2H5)* + C2H5* + Cl*.", "MoCp2Cl2* is taken as it lands from the gas, with no full bond from its Mo to the slab. A form with one may be much lower, and may be the one in which it lands on another face.", "Whatever has over nine atoms other than H is in a wider cell than the rest. Each energy is taken against its own cell's clean slab."], "doubts": ["Some of these results are doubtful; see the notes after them."], "notes_on_the_results": {"doubts": ["MoCp2Cl* has a ring that lies on the slab, and holds its Mo by only one carbon, so it's well on the way to splitting."]}, "run_times": ["a search for a fragment's poses with the learned potential PET-MAD (123 atoms): 696 s on 16 vCPUs (AMD EPYC).", "a search for a step's saddles with the learned potential PET-MAD (138 atoms): 3,354 s on 16 vCPUs (Intel Xeon)."]}